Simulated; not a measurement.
{"formula": "LiTlTc2O8", "space_group": "C2/m", "property": "relaxed structure and formation energy", "method": {"name": "r²SCAN", "program": "our DFT code", "known_error": "On oxides and halides in our tests, it missed measured formation enthalpies by 0.07 eV per atom and volumes by 1% on average. Its competing phases and elements may have used any of our builds. Put on one zero, their energies agreed within 0.13 meV per atom in nine of ten, but about one magnetic run in fifty ended in another state."}, "notes": ["A learned potential took the relaxation's first steps, and DFT finished it. No distortion of lower symmetry was looked for, except any that an order of spins or orbitals brings, so the crystal may be unstable against one.", "The values with spin–orbit coupling rest on a further run, with no atom moved. All the others leave it out. In our tests on six compounds, our DFT code and VASP differed by 0.01 eV per atom on average in the coupling's effect on the formation energy.", "The hull is built from a list of measured and predicted phases of these elements, in the same method. Most of those were relaxed by a learned potential and then loosely by DFT, which in a few left the potential's cell as it was.", "In our tests the cohesive energies of 22 transition metals missed by 0.4 eV per atom on average, and a compound carries its elements' errors in proportion.", "Without spin–orbit coupling, which lowers free atoms of Tl, Pb, Bi and Po, the cohesive energy is too high.", "The density takes Tc's mass number as 98.", "A label such as O1 counts that element's sites, in the structure's order.", "The formation energy is relative to bcc Li, hcp Tl, hcp Tc and O₂ molecules.", "Our list of phases has no other structure of this formula, so none was compared.", "Technetium has no stable isotope, so this crystal is radioactive.", "The gap in r²SCAN is typically 20 to 30% too narrow, by our tests."], "values": {"formation_energy_eV_per_atom": -1.619, "energy_above_hull_meV_per_atom": 10, "cohesive_energy_eV_per_atom": 4.86, "band_gap_eV": 3.03, "gap_is_direct": false, "least_direct_gap_eV": 3.28, "density_g_per_cm3": 4.44, "volume_Å3_per_atom": 16.69, "magnetic_order": "none", "formation_energy_with_spin_orbit_eV_per_atom": -1.602, "band_gap_with_spin_orbit_eV": 3.01, "least_direct_gap_with_spin_orbit_eV": 3.26, "dimensions_of_bonding": 3, "is_polar": false, "nearest_neighbours_Å": {"Tc–O": 1.7, "Li–O": 2.03, "Tl–O": 2.84}, "neighbours": {"Li": "6 O (2 at 2.03 and 4 at 2.15 Å) [LiO₆ octahedron]", "Tl": "10 O (4 at 2.84, 2 at 2.95 and 4 at 3.38 Å)", "Tc": "4 O (1 at 1.70, 1 at 1.71 and 2 at 1.72 Å) [TcO₄ tetrahedron]", "O1": "1 Tc at 1.70 Å and 1 Li at 2.03 Å", "O2": "1 Tc at 1.71 Å and 3 Tl (1 at 2.95 and 2 at 3.38 Å)", "O3": "1 Tc at 1.72 Å, 1 Li at 2.15 Å and 1 Tl at 2.84 Å"}, "shortest_distances_of_other_pairs_Å": {"Li–Tc": 3.55, "Tl–Tc": 3.78, "Li–Tl": 3.92}, "lowest_mixture_of_other_formulas": [{"formula": "LiTcO4", "space_group": "P-1", "share_of_atoms": 0.5, "formation_energy_eV_per_atom": -1.792, "structure_is_by_analogy": true}, {"formula": "TlTcO4", "space_group": "P2_1/c", "share_of_atoms": 0.5, "formation_energy_eV_per_atom": -1.466, "structure_is_by_analogy": true}], "energy_above_that_mixture_meV_per_atom": 10}, "structure": {"cell": {"a": 8.779, "b": 5.864, "c": 7.832, "beta": 96.57}, "sites": [["Li", "2a", 0, 0, 0], ["Tl", "2c", 0, 0, 0.5], ["Tc", "4i", 0.3809, 0, 0.2096], ["O", "4i", 0.232, 0, 0.0504], ["O", "4i", 0.3165, 0, 0.4082], ["O", "8j", 0.0094, 0.2593, 0.8075]], "relaxed_in": "r²SCAN", "before_relaxation": {"source": "a calculated one from the Alexandria database", "space_group": "C2/m", "cell": {"a": 9.299, "b": 5.962, "c": 7.956, "beta": 93.62}, "sites": [["Li", "2a", 0, 0, 0], ["Tl", "2c", 0, 0, 0.5], ["Tc", "4i", 0.3652, 0, 0.2162], ["O", "4i", 0.2198, 0, 0.0697], ["O", "4i", 0.3058, 0, 0.4196], ["O", "8j", 0.0306, 0.2593, 0.8086]]}}, "notes_on_the_results": {"notes": ["Through its 6 O, Li shares edges with 2 Tl, and corners with 6 Tc. Through its 10 O, Tl shares edges with 2 Li, 6 Tl and 4 Tc, and corners with 2 Tc. Through its 4 O, Tc shares edges with 2 Tl, and corners with 3 Li and 1 Tl.", "No moments survive from a start with parallel spins.", "The band gap is indirect, from the zone-boundary point k = (1, 0, −0.5) to the zone-boundary point k = (1, 0, 0). The least direct gap lies at a point near k = (1.02, 0.02, −0.37). Here k is in the reciprocal axes of the conventional cell."]}, "run_times": {"relaxation_and_ground_state": ["The learned potential PET-MAD, first guess at the structure, which DFT may not use (12 atoms): 8 s on 4 vCPUs (AMD EPYC).", "Our DFT code, r²SCAN single point, 2 runs (12 atoms): 7 s (36 k-points) and 19 s (48 k-points, spin-polarised) on 4 vCPUs (Intel Xeon).", "Our DFT code, r²SCAN relaxation (12 atoms, 48 k-points, 9 steps): 28 s on 4 vCPUs (Intel Xeon).", "Our DFT code, r²SCAN relaxation (12 atoms, 196 k-points, 2 steps): 10 s on 16 vCPUs (Intel Xeon).", "Our DFT code, r²SCAN single point with band energies (12 atoms, 48 k-points, bands at 88 k-points): 12 s on 16 vCPUs (Intel Xeon).", "Our DFT code, r²SCAN single point with band energies, 2 runs (12 atoms, 48 k-points): 9 s (bands at 17 k-points) and 13 s (bands at 27 k-points) on 4 vCPUs (Intel Xeon).", "Our DFT code, r²SCAN+SOC single point with band energies (12 atoms, 36 k-points, bands at 13 k-points): 9 s on 16 vCPUs (Intel Xeon).", "Together these used 14 vCPU-minutes."]}}